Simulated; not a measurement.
{"molecule": "SiH3(NCO)", "what": "The cross section and rate for the ionisation of (isocyanato)silane by electrons, with its polarisability, in the gas", "formula": "CH3NOSi", "ligands": {"NCO": "isocyanato"}, "about": "Each species is calculated as one molecule in vacuum, in its lowest form found. Molecules are chosen to fill series, and some have never been made.", "series": ["The ions of MH3(NCO), in the gas", "The ions of Si(NCO)X3, in the gas", "The ions of SiH3X, in the gas", "The ions of SiHₙ(NCO), in the gas", "The ions of SiH₄₋ₙ(NCO)ₙ, in the gas"], "method": {"structure": "The lowest form found of the neutral, a singlet, from starts that the learned potential OrbMol-v2 proposed. It was relaxed in ωB97X-D3(BJ), in PySCF.", "cross_section": "The binary-encounter-Bethe (BEB) model of Kim and Rudd (Phys. Rev. A 50, 3954), a formula with no fitted constant, on the binding and kinetic energies of Hartree–Fock orbitals from PySCF 2.15.1. Those are in def2-TZVP. The level with the largest share (99%) of the orbital that ωB97X-D3(BJ)'s ion lacks is moved to ωB97M-V's vertical ionisation energy, as is any that lies above that, and the others keep Hartree–Fock's energies, which are often too deep. The rates depend strongly on those levels, so they're rougher than the peak. It's the total over all the ions that a collision gives, but leaves out excitation followed by autoionisation. Orbitals of like energies are listed together. Atoms beyond Ne have that basis uncontracted, and SBKJC core potentials, after Huo and Kim (Chem. Phys. Lett. 319, 576). Ionisation from those cores is left out.", "on_G₀W₀'s_levels": "The same sum, on ωB97X-D3(BJ)'s orbitals in that basis, with their binding energies from PySCF's G₀W₀ (density-fitted, by analytic continuation), and with no level moved. Each estimates a band of the photoelectron spectrum, without spin–orbit coupling, though beyond about 20 eV a real band often breaks up into satellites. Levels that DFT puts deeper than 40 eV only keep DFT's energies, and are marked so. A level's make-up is Löwdin's, in the free atoms' orbitals.", "dipole_and_polarisability": "ωB97M-V without its VV10 term, in PySCF, with all electrons in x2c-TZVPPall and diffuse functions. The polarisability is the electronic part alone, from the dipole in small static fields."}, "checks_against_measurements": ["On 13 measured peak cross sections of main-group molecules (etchants, CO2 and halides of Si, Ga, Ge and Sn), BEB on Hartree–Fock's levels is off by a mean of 1.54 Å² (20.6%), and it misses the limits that were set beforehand (20% in values, 50% in their differences, and 85% of those with the right sign). Its mean signed error is -9.8%, and its largest is 3.71 Å². Its differences between related molecules are 38% off, and 10 of the 11 that are clearly not zero have the right sign. On those 13, BEB on G₀W₀'s levels is off by 22.7%, and misses the limits too. On 7 more (alcohols, oxides of nitrogen and C2H2), which are too few to judge, the two are off by 12.5% and 20.6%, or 16.1% and 19.5% with a rough value for SiMe4.", "The rates, and the cross sections away from the peak, aren't checked.", "On 240 measured photoelectron bands up to 20 eV, of 50 small closed-shell molecules with no metal (matched in order), G₀W₀ is off by a mean of 0.24 eV (1.6%) and at most 1.0 eV, which passes the limit of 3% that was set beforehand. On 58 measured first bands of closed shells, many with heavy atoms, G₀W₀ is off by a mean of 0.15 eV (1.3%) and at most 0.5 eV, which passes the limit of 3% that was set beforehand. Radicals' aren't checked.", "On 16 measured polarisabilities (of hydrides, halides, three metallocenes and OsO4), ωB97M-V is off by a mean of 0.31 Å³ (3.6%), which passes the limit of 6% that was set beforehand, as do its trends. It had no case like this one, so this counts as unchecked."], "vertical_ionisation_energy_eV": {"ωB97M-V": 11.1, "PBE0-D3(BJ)": 10.91, "r²SCAN-D4": 10.73, "B2GP-PLYP-D3(BJ)": 11.27, "CCSD(T)": 11.23}, "Hartree–Fock_orbitals_[binding_eV,kinetic_eV,electrons]": [[12.1, 42.9, 4, "moved to the ionisation energy"], [14.2, 23.5, 4], [17.5, 25.5, 2], [17.8, 45.1, 4], [19.8, 67.8, 2], [23.0, 36.2, 2], [34.2, 59.2, 2], [39.8, 74.9, 2], [310.4, 435.9, 2], [424.0, 601.7, 2], [560.8, 794.4, 2]], "BEB_cross_section_Å²": {"12 eV": 0.153, "15 eV": 0.779, "20 eV": 2.34, "30 eV": 5.05, "50 eV": 7.38, "70 eV": 7.99, "100 eV": 7.92, "200 eV": 6.44, "500 eV": 3.85, "1000 eV": 2.35}, "its_peak": {"eV": 80, "Å²": 8.05}, "BEB_rate_coefficient_for_Maxwellian_electrons_m³_per_s": {"kT = 2 eV": {"value": 1.1e-16, "with_the_methods'_highest_and_lowest_ionisation_energies": [1e-16, 1.4e-16]}, "kT = 3 eV": {"value": 1.1e-15, "with_the_methods'_highest_and_lowest_ionisation_energies": [1.1e-15, 1.3e-15]}, "kT = 5 eV": {"value": 8.4e-15, "with_the_methods'_highest_and_lowest_ionisation_energies": [8.1e-15, 9.1e-15]}, "kT = 10 eV": {"value": 4.9e-14, "with_the_methods'_highest_and_lowest_ionisation_energies": [4.8e-14, 5.1e-14]}}, "on_G₀W₀'s_levels": {"G₀W₀_levels_[binding_eV,kinetic_eV,electrons,make-up]": [[11.4, 47.1, 4, "46% N 2p, 31% O 2p"], [13.6, 22.7, 4, "43% H 1s, 33% Si 3p"], [16.2, 31.7, 2, "32% H 1s"], [16.2, 44.2, 4, "37% C 2p, 36% O 2p"], [17.5, 67.2, 2, "62% O 2p, 21% O 2s"], [20.8, 32.6, 2, "45% N 2p, 27% Si 3s"], [29.3, 60.6, 2, "47% N 2s, 26% C 2p"], [34.0, 76.1, 2, "55% O 2s"], [283.5, 435.2, 2, "99% C 1s", "DFT's"], [392.7, 601.2, 2, "99% N 1s", "DFT's"], [524.2, 793.7, 2, "100% O 1s", "DFT's"]], "BEB_cross_section_Å²": {"12 eV": 0.0882, "15 eV": 0.766, "20 eV": 2.59, "30 eV": 5.5, "50 eV": 7.98, "70 eV": 8.61, "100 eV": 8.5, "200 eV": 6.88, "500 eV": 4.1, "1000 eV": 2.5}, "its_peak": {"eV": 79, "Å²": 8.65}, "BEB_rate_coefficient_for_Maxwellian_electrons_m³_per_s": {"kT = 2 eV": 1.1e-16, "kT = 3 eV": 1.1e-15, "kT = 5 eV": 9e-15, "kT = 10 eV": 5.3e-14}, "agreement": "Its first level, at 11.40 eV, is 3% above ωB97M-V's vertical ionisation energy. Its peak is 8% above that on Hartree–Fock's levels, and its rate at kT = 3 eV is 1% above theirs."}, "in_ωB97M-V": {"dipole_moment_D": 2.14, "mean_polarisability_Å³": 7.28}, "atoms_in_ωB97X-D3(BJ)_Å": "Si 0.000 0.000 0.000; H -1.335 0.629 -0.076; H 0.859 0.743 0.947; H 0.626 -0.029 -1.340; O -0.089 -3.880 1.184; C -0.128 -2.756 0.873; N -0.188 -1.606 0.565", "run_times": ["ωB97X-D3(BJ) relaxations of a neutral species, with its vibrations, and its single points in four functionals and with spin–orbit coupling, and its ions at that structure, its Hartree–Fock orbitals and its dipole in small fields, in PySCF (7 atoms): 208 s on 4 vCPUs (AMD EPYC).", "ωB97X-D3(BJ) single points of a neutral and its cation, with the neutral's Hartree–Fock orbitals and G0W0 levels, in PySCF (7 atoms): 34 s on 4 vCPUs (AMD EPYC)."]}